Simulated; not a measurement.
{"formula": "CaCuP2O7", "space_group": "P2_1/c", "property": "the electronic and static permittivities, Born charges and optical vibrations at Γ", "method": {"name": "the dielectric response, starting from the crystal as relaxed in LDA", "program": "our DFT code", "run_in": "LDA", "as_run": ["Our DFT code calculated the response to a field and the vibrations at Γ by perturbation theory in LDA, for the relaxed crystal, in its magnetic order."], "by_quantity": ["birefringence: LDA, of the electrons alone, at long wavelengths; in size", "refractive index: LDA, of the electrons alone, at long wavelengths"], "in_general": "Perturbation theory gives the electronic permittivity and, except in most magnets, the Born charges. Where it can't take the ground state's functional, another stands in. Harmonic vibrations give the ions' part. Against measurements, r²SCAN's electronic permittivity was typically 5% off (HSE06's 2%), at worst 31% high or 66% low, and the top frequency 3%. Across 120 crystals, r²SCAN's static permittivity was typically 4% off below 20, and 21% above. Our DFT code gives the electrons' response and force constants. A repeat uses VASP. Our own scripts take slopes where runs give only forces or Berry phases, impose symmetry and sum rules, find the modes, and apply Gonze and Lee's formulas.", "caveats": ["In our tests r²SCAN's ε∞ was 7% above measurement in GaAs, but 29% in Cu₂O, whose band edge has d states."]}, "notes": ["Our DFT code calculated the response to a field and the vibrations at Γ by perturbation theory in LDA, for the relaxed crystal, in its magnetic order."], "caution": "Some of these results are doubtful; see the notes after them.", "structure": {"cell": {"a": 5.155, "b": 7.905, "c": 13.01, "beta": 111.67}, "sites": [["Ca", "4e", 0.0113, 0.1791, 0.2228], ["Cu", "4e", 0.3134, 0.6389, 0.6119], ["P", "4e", 0.3269, 0.1997, 0.013], ["P", "4e", 0.4083, 0.0262, 0.6626], ["O", "4e", 0.1135, 0.18, 0.8984], ["O", "4e", 0.1705, 0.0414, 0.7031], ["O", "4e", 0.252, 0.1035, 0.101], ["O", "4e", 0.3091, 0.1036, 0.5414], ["O", "4e", 0.3307, 0.625, 0.7672], ["O", "4e", 0.3681, 0.6628, 0.4717], ["O", "4e", 0.5031, 0.6532, 0.155]], "relaxed_in": "LDA", "starting_structure": "a measured one from the Crystallography Open Database"}, "values": {"electronic_permittivity": 3.8, "static_permittivity": 8.6, "refractive_index": 1.949, "birefringence": 0.219, "lowest_optical_vibration_at_Γ_in_cm⁻¹": 77, "highest_vibration_at_Γ_without_the_longitudinal_shift_in_cm⁻¹": 1190, "highest_vibration_at_Γ_with_the_longitudinal_shift_in_cm⁻¹": 1205}, "notes_on_the_results": {"notes": ["Electronic permittivity ε∞, with the ions held: 4.10 along b, and from 3.26 to 4.04 in the plane of a and c, with a mean of 3.80. Well below the gap and above the vibrations, the mean gives a refractive index of 1.949, and the birefringence is 0.219. In LDA, whose gaps are usually too narrow, the least direct gap is only 0.78 eV, so the index and the figures that follow from it may be too large. In our tests r²SCAN's ε∞ was 7% above measurement in GaAs, but 29% in Cu₂O, whose band edge has d states.", "Born charges in e, as means over directions, with their range over an element's sites: Ca +2.62, Cu +1.86, P +3.67 to +3.74, O −1.89 to −1.60.", "Static permittivity, with the ions free and the cell held: 9.19 along b, and from 7.78 to 8.73 in the plane of a and c, with a mean of 8.57. Of the 4.77 that the ions add to the mean, 0.88 comes from the vibration at 185 cm⁻¹ (kinetic energy 56% Ca and 32% O). The lowest vibration that adds 0.1 or more is at 116 cm⁻¹ (44% O, 41% Ca and 10% Cu), and adds 0.24. The polar vibrations' mean frequency, weighted by what each adds and taken over inverse squares, is 218 cm⁻¹.", "Optical vibrations at Γ, without the longitudinal shift, run from 77 to 1190 cm⁻¹, and number 129. The lowest one's kinetic energy is 39% O, 24% Cu, 19% P and 18% Ca, and the highest one's 57% O and 43% P. With the field that a long polar wave brings, the highest frequency in any direction is 1205 cm⁻¹."], "on_the_method": {"caveats": ["In LDA, whose gaps are usually too narrow, the least direct gap is only 0.78 eV, so the index and the figures that follow from it may be too large."]}}, "run_times": {"this_calculation": ["Our DFT code, LDA DFPT Γ-point phonons, permittivity and Born charges with their ground state (44 atoms, 105 k-points, 192-point k-mesh for the field's response in a reduced basis, spin-polarised): 3.1 h on 32 vCPUs (AMD EPYC)."]}}